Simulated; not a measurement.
{"formula": "CuCr2Te4", "space_group": "Fd-3m", "property": "orbital make-up of the electronic states", "method": {"name": "r²SCAN+rVV10, with Löwdin's projections of the states", "program": "our DFT code", "known_error": "In our tests on 61 crystals, our DFT code and VASP agreed within 0.05 eV on a centre and 1 point on a share nine times in ten, but another choice of orbitals often changes a share by 10 to 60% of itself, and typically moves a centre by 0.1 eV, or by 0.3 for an early metal's d and 0.7 for a metal's p."}, "notes": ["Our DFT code projects the states on free atoms' orbitals, made orthogonal by Löwdin's method, and our own script averages over energy, so counts and shares are approximate.", "A shell's centre is the mean energy of the middle 80% of its filled states, over all its element's atoms, and its marks are the means around their 10% and 90% points. Its count includes its share of the bonds, so a formally empty shell has one too.", "Energies are from the Fermi level, and states are counted down to −12 eV, or −17 for Cr 3d, Te 5s and Te 5p. A shell may have gaps between its marks, so its centre is a mean and needn't be a level. Weight in a distant band can pull a mark far out, and the centre too.", "Densities of states are of both spins, and are converged to about 5%, except beside narrow peaks and in dips. Those at the Fermi level are averaged over about 0.1 eV, so beside a steep edge they take in its tail.", "The rest of the states lies in shells that aren't named, such as most elements' outer s, or in no orbital, as between the atoms. Most metals' empty p shells aren't projected on, so their neighbours' counts and shares take in part of that weight.", "These states are calculated without spin–orbit coupling, which would split Te 5p.", "The remaining notes are on the crystal's structure and ground state.", "r²SCAN+rVV10 can give a metal moments that are too large, or that the real one lacks, and can choose the wrong order."], "structure": {"origin_choice": 2, "cell": {"a": 11.141}, "sites": [["Cu", "8a", 0.125, 0.125, 0.125], ["Cr", "16d", 0.5, 0.5, 0.5], ["Te", "32e", 0.2562, 0.2562, 0.2562]], "relaxed_in": "r²SCAN+rVV10", "starting_structure": "a calculated one from the Materials Project"}, "values": {"filled_shells": {"Cu 3d": {"electrons_per_atom": 9.8, "centre_eV": -2.6, "lower_mark_eV": -3.7, "upper_mark_eV": -1.3}, "Cr 3d": {"electrons_per_atom": 4.9, "centre_eV": -2.08, "lower_mark_eV": -4.2, "upper_mark_eV": -1.0}, "Te 5s": {"electrons_per_atom": 1.8, "centre_eV": -11.25, "lower_mark_eV": -12.1, "upper_mark_eV": -8.7}, "Te 5p": {"electrons_per_atom": 4.5, "centre_eV": -2.87, "lower_mark_eV": -4.9, "upper_mark_eV": -0.9}}, "states_at_the_fermi_level_per_eV_per_atom": 0.33, "mean_states_per_eV_per_atom_in_ranges_from_the_fermi_level": {"−1.5 to 0 eV": 0.8, "−0.3 to 0 eV": 0.28, "0 to 0.3 eV": 0.28, "0 to 1.5 eV": 0.24}, "shares_at_the_fermi_level_percent": {"Te 5p": 71, "Cr 3d": 16, "Cu 3d": 8, "Te 5s": 1, "the rest": 4}, "states_at_the_fermi_level_per_eV_per_atom_of_its_element": {"Cu 3d": 0.19, "Cr 3d": 0.19, "Te 5s": 0.004, "Te 5p": 0.41}}, "ground_state": {"method": "r²SCAN+rVV10", "program": "our DFT code", "energy_above_hull_meV_per_atom": 0, "magnetic_order": "ferromagnetic"}, "notes_on_the_results": {"notes": ["Within 1.5 eV of the Fermi level the density of states, per eV and atom and averaged over about 0.1 eV, is highest (2.02) at the lower end of that range. Within 1.5 eV of the Fermi level it is lowest (0.079) at +0.70 eV."]}, "run_times": {"this_property": ["Our DFT code, r²SCAN+rVV10 single point with density of states (14 atoms, 6×6×6 k-mesh, 10×10×10 k-mesh for the density of states, spin-polarised): 47 s on 16 vCPUs (AMD EPYC)."]}}